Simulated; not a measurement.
{"formula": "Rb2O2", "space_group": "Immm", "property": "Seebeck coefficient against doping and temperature", "of": {"carriers": "electrons"}, "method": {"name": "Boltzmann equation at a constant relaxation time, on HSE06's bands with spin–orbit coupling, as our own script fitted them to its levels and r²SCAN's", "program": "The DFT code and BoltzTraP2 26.3.1", "known_error": "In our only tests with gaps over 1 eV in r²SCAN, on three oxides and TiCoSb, whose gaps reach 2.2 eV, it fell short of all 14 measured coefficients, typically by a third."}, "notes": ["BoltzTraP2 interpolated the bands from 150 k-points that symmetry leaves distinct, and misses further points near the edges by about 1 meV.", "Each mass is that of one parabolic band with as many electrons and the same conductivity or Seebeck coefficient.", "The values without an axis are for grains of all orientations side by side.", "While one sign of carrier conducts, the coefficient depends on how the relaxation time changes with energy, and not on its length. The second set of values has scattering in proportion to the density of states, which in doped crystals missed measurements by more, nearly always falling short, and sometimes had the wrong sign.", "The highest power factor is sought among the dopings of 10¹⁷ to 10²¹ per cm³ that give the coefficient the carriers' own sign, and leave the Fermi level within 0.5 eV of the gap.", "Doping only moves the Fermi level in the static crystal's bands, which is crude at 10²¹ per cm³. Phonon drag and polarons are left out, and whether the crystal can be so doped or so heated isn't calculated.", "The remaining notes are on the crystal's structure and ground state.", "The gap in r²SCAN is typically 20 to 30% too narrow, by our tests."], "structure": {"cell": {"a": 4.178, "b": 5.993, "c": 7.061}, "sites": [["Rb", "4i", 0, 0, 0.2561], ["O", "4g", 0, 0.3744, 0]], "relaxed_in": "r²SCAN", "starting_structure": "a calculated one from the Materials Project"}, "values": {"net_doping_per_cm3": [1e+18, 1e+19, 1e+20, 1e+21], "seebeck_coefficient_microvolt_per_K": {"300 K": [-511, -315, -138, -30], "600 K": [-600, -402, -211, -60], "900 K": [-648, -450, -255, -86]}, "seebeck_coefficient_with_scattering_by_density_of_states_microvolt_per_K": {"300 K": [-455, -262, -100, -18], "600 K": [-553, -357, -172, -38], "900 K": [-606, -409, -217, -56]}, "seebeck_coefficient_by_axis_microvolt_per_K": {"a": {"300 K": [-515, -319, -142, -30], "600 K": [-604, -406, -214, -60], "900 K": [-651, -453, -258, -87]}, "b": {"300 K": [-498, -302, -124, -33], "600 K": [-586, -388, -199, -64], "900 K": [-640, -442, -249, -92]}, "c": {"300 K": [-514, -318, -141, -29], "600 K": [-602, -404, -212, -57], "900 K": [-649, -450, -255, -82]}}, "conductivity_over_relaxation_time_1e18_per_ohm_m_s": {"300 K": [0.039, 0.39, 3.8, 32], "600 K": [0.037, 0.37, 3.6, 32], "900 K": [0.035, 0.35, 3.5, 31]}, "conductivity_over_relaxation_time_by_axis_1e18_per_ohm_m_s": {"a": {"300 K": [0.048, 0.48, 4.7, 42], "600 K": [0.046, 0.46, 4.6, 41], "900 K": [0.045, 0.45, 4.4, 40]}, "b": {"300 K": [0.024, 0.24, 2.1, 15], "600 K": [0.02, 0.2, 1.9, 15], "900 K": [0.018, 0.18, 1.7, 15]}, "c": {"300 K": [0.047, 0.46, 4.6, 39], "600 K": [0.045, 0.45, 4.4, 38], "900 K": [0.043, 0.43, 4.2, 37]}}, "fermi_level_above_the_conduction_band_bottom_eV": {"300 K": [-0.09, -0.03, 0.06, 0.3], "600 K": [-0.23, -0.11, 0.02, 0.3], "900 K": [-0.4, -0.22, -0.03, 0.28]}, "conductivity_mass_in_electron_masses": {"300 K": [0.71, 0.72, 0.74, 0.88], "600 K": [0.76, 0.76, 0.78, 0.89], "900 K": [0.8, 0.8, 0.81, 0.92]}, "seebeck_mass_in_electron_masses": {"300 K": [1.1, 1.1, 1.2, 1.0], "600 K": [1.1, 1.1, 1.1, 1.0], "900 K": [1.1, 1.1, 1.1, 1.0]}, "highest_power_factor_over_relaxation_time_1e10_W_per_m_K2_s": {"300 K": 7.3, "600 K": 18, "900 K": 29}, "doping_at_that_power_factor_per_cm3": {"300 K": 1e+20, "600 K": 2e+20, "900 K": 3e+20}, "seebeck_coefficient_at_that_power_factor_microvolt_per_K": {"300 K": -138, "600 K": -150, "900 K": -158}, "gap_of_these_bands_eV": 3.39}, "ground_state": {"method": "r²SCAN", "program": "dft", "energy_above_hull_meV_per_atom": 0, "magnetic_order": "none"}, "notes_on_the_results": {"notes": ["The bands are r²SCAN's, corrected by a fit to HSE06's own levels at 66 k-points. Near the edges the fit misses a point that is left out of it by about 3 meV, on average.", "The bands have a gap of 3.39 eV, against a gap of 2.26 eV in r²SCAN with spin–orbit coupling.", "Within 0.3 eV of their bottom, the conduction bands have minima at a point near k = (0, 0.24, 0) (2 valleys). Here k is in the reciprocal axes of the conventional cell. Valleys with a barrier of under 15 meV between them count as one."]}, "run_times": {"this_property": ["r²SCAN+SOC single point with band energies, 5 runs (4 atoms, 96 k-points): from 9 s (bands at 2 k-points) to 24 s (bands at 84 k-points) on 4 vCPUs (Intel Xeon), summing to 75 s.", "Gaussian-process model of a hybrid's correction to the bands, 3 runs: 1 to 2 s each on 4 vCPUs (AMD EPYC), summing to 4 s.", "HSE06+SOC single point with band energies, 2 runs (4 atoms, 75 k-points, light settings): 31 s (bands at 20 k-points) and 47 s (bands at 28 k-points) on 16 vCPUs (Intel Xeon).", "BoltzTraP2, band interpolation and Boltzmann transport (4 atoms, 3 bands, 150 irreducible k-points): 7 s on 4 vCPUs (AMD EPYC).", "BoltzTraP2, band interpolation and search for valleys (4 atoms, 3 bands, 150 irreducible k-points): 4 s on 4 vCPUs (AMD EPYC).", "Together these used 27 vCPU-minutes."]}}